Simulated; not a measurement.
{"formula": "Ag2CuPO4", "space_group": "P1", "property": "relaxed structure and formation energy", "method": {"name": "r²SCAN", "program": "dft", "known_error": "On oxides and halides in our tests, it missed measured formation enthalpies by 0.07 eV per atom and volumes by 1% on average. Its competing phases and elements may have used any of our builds. Put on one zero, their energies agreed within 0.13 meV per atom in nine of ten, but about one magnetic run in fifty ended in another state."}, "notes": ["A learned potential took the relaxation's first steps, and DFT finished it. No distortion of lower symmetry was looked for, except any that an order of spins or orbitals brings, so the crystal may be unstable against one.", "The hull is built from a list of measured and predicted phases of these elements, in the same method. Most of those were relaxed by a learned potential and then loosely by DFT, which in a few left the potential's cell as it was.", "In our tests the cohesive energies of 22 transition metals missed by 0.4 eV per atom on average, and a compound carries its elements' errors in proportion.", "A label such as Ag1 counts that element's sites, in the structure's order.", "The formation energy is relative to fcc Ag, fcc Cu, black P (measured enthalpies usually start from red P or else from white P, which lies higher) and O₂ molecules.", "Our list of phases has no other structure of this formula, so none was compared.", "r²SCAN binds monovalent Cu in oxides too weakly against divalent Cu and the metal, by about 0.1 eV for each Cu atom in our test against measurement. So it makes Cu₂O unstable against CuO and Cu, though the real one is stable.", "r²SCAN puts Cu's and Ag's filled d levels too high, so such a compound's gap is typically 0.8 to 1.5 eV too narrow, and can close."], "caution": "Some of these results are doubtful; see the notes after them.", "values": {"formation_energy_eV_per_atom": -1.248, "energy_above_hull_meV_per_atom": 67, "cohesive_energy_eV_per_atom": 4.3, "band_gap_eV": 0.68, "gap_is_direct": false, "least_direct_gap_eV": 1.24, "density_g_per_cm3": 6.1, "volume_Å3_per_atom": 12.73, "magnetic_order": "none", "dimensions_of_bonding": 3, "is_polar": true, "nearest_neighbours_Å": {"P–O": 1.54, "Cu–O": 1.88, "Ag–O": 2.31}, "neighbours": {"Ag1": "5 O (4 at 2.31 to 2.65 and 1 at 3.00 Å), 1 Cu at 2.61 Å and 2 Ag at 2.97 and 3.00 Å [2 more O at 3.26 to 3.30 Å]", "Ag2": "4 O at 2.37 to 2.72 Å, 2 Cu at 2.73 and 3.00 Å and 2 Ag at 2.97 and 3.00 Å [1 more O at 3.04 Å]", "Cu": "4 O (2 at 1.88 to 1.89 and 2 at 2.23 to 2.32 Å, the nearest two 159° apart) and 3 Ag (1 at 2.61, 1 at 2.73 and 1 at 3.00 Å) [CuO₄, with angles of 86 to 159°]", "P": "4 O (3 at 1.54 and 1 at 1.57 Å)", "O1": "1 P at 1.54 Å, 1 Cu at 1.88 Å (P–O–Cu 150°) and 4 Ag at 2.65 to 3.04 Å", "O2 and O3": "1 P at 1.54 Å, 1 Cu at 2.23 to 2.32 Å and 2 Ag at 2.31 to 2.45 Å", "O4": "1 P at 1.57 Å, 1 Cu at 1.89 Å (P–O–Cu 123°) and 2 Ag at 2.43 and 2.51 Å"}, "shortest_distances_of_other_pairs_Å": {"Ag–P": 3.14}, "lowest_mixture_of_other_formulas": [{"formula": "Cu3(PO4)2", "space_group": "P-1", "share_of_atoms": 0.542, "formation_energy_eV_per_atom": -1.667, "structure_is_from": "the Materials Project"}, {"formula": "Ag3PO4", "space_group": "C2/c", "share_of_atoms": 0.333, "formation_energy_eV_per_atom": -1.234, "structure_is_by_analogy": true}, {"formula": "Ag", "share_of_atoms": 0.125}], "energy_above_that_mixture_meV_per_atom": 67}, "structure": {"cell": {"a": 4.943, "b": 4.941, "c": 5.217, "alpha": 63.92, "beta": 63.77, "gamma": 84.57}, "sites": [["Ag", "1a", 0, 0, 0], ["Ag", "1a", 0.2493, 0.817, 0.4754], ["Cu", "1a", 0.3914, 0.6081, 0.032], ["P", "1a", 0.6972, 0.2441, 0.5153], ["O", "1a", 0.0062, 0.4254, 0.3734], ["O", "1a", 0.4409, 0.3694, 0.7192], ["O", "1a", 0.6313, 0.2416, 0.2531], ["O", "1a", 0.7284, 0.9109, 0.7309]], "relaxed_in": "r²SCAN", "before_relaxation": {"source": "a calculated one from the Alexandria database", "space_group": "P1", "cell": {"a": 4.986, "b": 5.043, "c": 5.364, "alpha": 63.42, "beta": 63.64, "gamma": 84.64}, "sites": [["Ag", "1a", 0, 0, 0], ["Ag", "1a", 0.2521, 0.8087, 0.4802], ["Cu", "1a", 0.3964, 0.6111, 0.0284], ["P", "1a", 0.7003, 0.2421, 0.5091], ["O", "1a", 0.0077, 0.4299, 0.3618], ["O", "1a", 0.4437, 0.3633, 0.7117], ["O", "1a", 0.6315, 0.235, 0.2552], ["O", "1a", 0.7358, 0.9128, 0.7249]]}}, "notes_on_the_results": {"notes": ["With a gap as narrow as this crystal's, r²SCAN can put the wrong valley lowest, as it does in Ge.", "Through its 5 O, Ag1 shares edges with 1 Ag and 1 P, and corners with 5 Ag (Ag–O–Ag 68 to 145°), 5 Cu and 3 P. Through its 4 O, Ag2 shares an edge with 1 Ag, and corners with 3 Ag (Ag–O–Ag 68 to 90°), 4 Cu and 4 P. Through its 4 O, Cu shares corners with 9 Ag and 4 P. Through its 4 O, P shares an edge with 1 Ag, and corners with 7 Ag and 4 Cu.", "The Ag₃PO₄ in the mixture lies 12 meV per atom below a measured form, which is in space group P-43n (COD 1007043).", "No lower state came from starting with parallel or opposed spins.", "The band gap is indirect, from a point near k = (−0.32, 0.5, 0.13) to Γ. The least direct gap lies at a point near k = (0.15, −0.03, 0.15). Here k is in the reciprocal axes of the conventional cell."]}, "run_times": {"relaxation_and_ground_state": ["The learned potential PET-MAD, first guess at the structure, which DFT may not use (8 atoms): 12 s on 4 vCPUs (Intel Xeon).", "r²SCAN single point, 5 runs (8 atoms): from 7 s (5×5×5 k-mesh, light settings) to 67 s (8×8×8 k-mesh) on 4 vCPUs, summing to 2.2 min.", "r²SCAN relaxation (8 atoms, 180 k-points, 8 steps): 47 s on 4 vCPUs (Intel Xeon).", "r²SCAN single point with band energies, 3 runs (8 atoms, 240 k-points): from 17 s (bands at 37 k-points) to 52 s (bands at 602 k-points) on 4 vCPUs (Intel Xeon), summing to 98 s.", "Together these used 19 vCPU-minutes."]}}